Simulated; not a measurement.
{"formula": "Ni2GaO4", "space_group": "Fd-3m", "property": "plasma frequency and Fermi velocity", "method": {"name": "r²SCAN+U (U = 2.4 eV on Ni)", "program": "The DFT code and BoltzTraP2 26.3.1", "known_error": "In our tests on 28 metals, its plasma frequencies missed the measured ones by 13% in the median and were mostly too high, most of all in the magnets Fe and FeSn, at 1.7 and 2.6 times the measured."}, "notes": ["BoltzTraP2 interpolated the bands from 145 irreducible k-points. The sums over the Fermi surface are at 300 K, without spin–orbit coupling. The plasma frequency is Drude's, unscreened. All electrons are taken to have one mean free path λ, which isn't calculated. Correlations that make electrons heavier are left out.", "These figures depend on the U, and this method can leave a real Mott insulator metallic.", "These are the figures of the magnetic order that is given, and can change much with that order.", "The remaining notes are on the crystal's structure and ground state.", "r²SCAN+U can choose the wrong magnetic order, or give one to a crystal that really has none."], "caution": "The crystal's structure or ground state is in some doubt; see the notes after the results.", "values": {"plasma_frequency_eV": 1.89, "rms_fermi_velocity_1e5_m_per_s": 1.88, "resistivity_times_mean_free_path_1e-16_ohm_m2": 27.8, "spin_polarisation_of_current_percent": 100}, "structure": {"origin_choice": 2, "cell": {"a": 8.224}, "sites": [["Ni", "16c", 0, 0, 0], ["Ga", "8b", 0.375, 0.375, 0.375], ["O", "32e", 0.2439, 0.2439, 0.2439]], "relaxed_in": "r²SCAN+U (U = 2.4 eV on Ni)", "starting_structure": "a calculated one from the Open Quantum Materials Database"}, "ground_state": {"method": "r²SCAN+U", "program": "dft", "energy_above_hull_meV_per_atom": 14, "magnetic_order": "ferromagnetic"}, "notes_on_the_results": {"notes": ["The mean plasma frequency is 1.89 eV for the majority spin and 0.00 eV for the minority spin, which add in squares. In these sums the two spins have 0.38 and 0.00 states per eV and atom. With one relaxation time, the current's spin polarisation is 100%, in favour of the majority spin.", "The remaining notes are on the crystal's structure and ground state.", "Learned potentials relaxed some other structures of this formula and put them higher, and DFT didn't calculate them, so one may still be lower.", "The crystal comes out as a metal with its U, which suits insulators: a U favours moments, and an order of charges or orbitals that would open a gap can be missed."]}, "run_times": {"this_property": ["r²SCAN+U single point with band energies, 5 runs (14 atoms, 9×9×9 k-mesh, spin-polarised): from 12 s (bands at 29 k-points) to 30 s (bands at 320 k-points) on 16 vCPUs (AMD EPYC), summing to 97 s.", "BoltzTraP2, band interpolation and Boltzmann transport, 3 runs (14 atoms, 8 bands): from 5 s (29 irreducible k-points) to 5 s (145 irreducible k-points) on 4 vCPUs (AMD EPYC), summing to 15 s.", "Together these used 27 vCPU-minutes."]}}